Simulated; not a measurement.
{"formula": "CuZnMo2O8", "space_group": "P1", "property": "magnetic ground state among collinear orders", "method": {"name": "r²SCAN+U (U = 3 eV on Cu and 2.7 eV on Mo)", "program": "dft", "known_error": "It can choose the wrong order, or give one to a crystal that really has none, and on three antiferromagnets of divalent Cu in our tests, r²SCAN with a U made the strongest coupling 1.3 to 1.9 times the measured one. Its competing phases and elements may have used any of our builds. Put on one zero, their energies agreed within 0.13 meV per atom in nine of ten, but about one magnetic run in fifty ended in another state."}, "notes": ["The moments are spins alone, and a site's is that within a sphere whose radius is about 0.4 of its atom's shortest bond.", "A label such as Cu1 counts that element's sites, in the structure's order.", "In our tests on ten oxides and oxychlorides of divalent Cu, the gap in r²SCAN with a U missed measured ones by 0.4 eV on average, and was from 1.0 too narrow to 0.4 too wide."], "caution": "Some of these results are doubtful; see the notes after them.", "values": {"magnetic_order": "ferromagnetic", "kind_of_order_is_decided_in_this_method": false, "net_moment_μB_per_formula_unit": 1.0, "magnetisation_T": 0.068, "site_moments_μB": {"Cu1": 0.75, "Cu2": 0.77, "Cu3": 0.76, "O1": 0.03, "O4": 0.05, "O5": 0.05, "O10": 0.04, "O11": 0.04, "O14": 0.03, "O15": 0.04, "O17": 0.03, "O20": 0.05, "O22": 0.05}, "list_of_orders": [{"order": "parallel spins", "energy_meV_per_magnetic_atom": 0}, {"order": "spins opposed in none of the Cu1–Cu3 pairs at 5.01 Å, none of the Cu2–Cu3 pairs at 5.09 Å, all at 5.30 Å, none at 5.35 Å and none of the Cu1–Cu2 pairs at 5.43 Å", "energy_meV_per_magnetic_atom": 0.0}, {"order": "spins opposed in all of the Cu1–Cu3 pairs at 5.01 Å, none of the Cu2–Cu3 pairs at 5.09 Å, all at 5.30 Å, none at 5.35 Å and none of the Cu1–Cu2 pairs at 5.43 Å", "energy_meV_per_magnetic_atom": 0.1}]}, "structure": {"cell": {"a": 6.9, "b": 8.353, "c": 9.784, "alpha": 99.27, "beta": 106.43, "gamma": 101.37}, "sites": [["Cu", "1a", 0, 0, 0], ["Cu", "1a", 0.2198, 0.6161, 0.5948], ["Cu", "1a", 0.7128, 1.0039, 0.4168], ["Zn", "1a", 0.4318, 0.2014, 0.2196], ["Zn", "1a", 0.4988, 0.4172, 0.7912], ["Zn", "1a", 0.9325, 0.6164, 0.0166], ["Mo", "1a", 0.1663, 0.9208, 0.349], ["Mo", "1a", 0.4424, 0.0069, 0.8804], ["Mo", "1a", 0.4901, 0.6115, 0.1336], ["Mo", "1a", 0.7699, 0.702, 0.6702], ["Mo", "1a", 0.9556, 0.3099, 0.7441], ["Mo", "1a", 0.9752, 0.313, 0.2617], ["O", "1a", 0.021, 0.0329, 0.4302], ["O", "1a", 0.0022, 0.1662, 0.8492], ["O", "1a", 0.0157, 0.8308, 0.1617], ["O", "1a", 0.1094, 0.1759, 0.1798], ["O", "1a", 0.1357, 0.4189, 0.4388], ["O", "1a", 0.2024, 0.4241, 0.7451], ["O", "1a", 0.2165, 0.7622, 0.4358], ["O", "1a", 0.2354, 0.6171, 0.045], ["O", "1a", 0.3197, 0.0382, 0.02], ["O", "1a", 0.3087, 0.8177, 0.7493], ["O", "1a", 0.418, 0.0506, 0.3591], ["O", "1a", 0.4537, 0.1788, 0.7963], ["O", "1a", 0.4785, 0.4401, 0.2184], ["O", "1a", 0.516, 0.5726, 0.6532], ["O", "1a", 0.6233, 0.8011, 0.2647], ["O", "1a", 0.6092, 0.5787, 0.9926], ["O", "1a", 0.6976, 0.0011, 0.9685], ["O", "1a", 0.7228, 0.8616, 0.5848], ["O", "1a", 0.7305, 0.199, 0.2611], ["O", "1a", 0.7954, 0.2032, 0.5668], ["O", "1a", 0.8176, 0.4463, 0.8226], ["O", "1a", 0.9187, 0.7908, 0.8616], ["O", "1a", 0.9279, 0.4585, 0.1569], ["O", "1a", 0.9116, 0.5906, 0.5853]], "relaxed_in": "r²SCAN+U (U = 3 eV on Cu and 2.7 eV on Mo)", "starting_structure": "a calculated one from the Materials Project"}, "ground_state": {"method": "r²SCAN+U", "program": "dft", "energy_above_hull_meV_per_atom": 17}, "notes_on_the_results": {"notes": ["By their coarse meshes of k-points, the list's energies can be several meV off.", "The lowest orders that were compared lie within 1 meV per magnetic atom of each other, so in this method the crystal would order only below about 10 K, if at all, unless other pairs of spins couple more strongly.", "The magnetic order is undecided, since the lowest states are too close to rank with confidence. One of them has opposed spins and no net moment, and the values are for another.", "This is the lowest state found from 33 collinear starts. The list's distances and energies, per Cu, are from rougher runs with fewer k-points, on the structure relaxed from parallel spins. With the full k-points, and relaxed only where that promised a gain, the best other state lies 0.1 meV per Cu higher. In the rougher runs, an opposed order at +0.2 meV per Cu has a gap in r²SCAN+U that is 0.08 eV wider than parallel spins'. The list leaves out further states, from +0.1 up.", "The electrons with a U may settle in several states, and this is the lowest that a search found in this cell."]}}